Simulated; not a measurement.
{"material": "amorphous SiO₂/largely crystalline HfO₂ with an oxide layer of 50% In and 50% Na", "family": "dipole layers between amorphous silica and largely crystalline hafnia", "design": {"dopant": "Na", "codopant": "In", "share": 50}, "added_cations_1e14_per_cm2": {"In": 3.63, "Na": 3.63}, "method": "Learned potentials made this structure. NEP89 quenched the two films, and PET-MAD relaxed them, and then, with every mass set to 25 u, melted the middle of the stack at 5000 K, held it at 3200 K for 4.5 ps, cooled it to 1400 K in 9 ps and then to 100 K, and relaxed it. r²SCAN at 500 eV (PAW, Γ point, dipole correction) then relaxed it for up to 12 steps, towards 0.12 eV/Å. Atoms tagged 0 stayed where the potentials put them, and those tagged 2 moved as one body. The undoped stacks' and crystalline oxides' values were calculated beforehand in the DFT code, with the same PAW files. A threshold shift is the vacuum step of a blank, which is the same stack with a layer of HfO₂, less this stack's.", "check_against_measurements": "This method missed its check: for six elements, differences between mean shifts were 0.32 V off, where 0.25 was allowed and predicting no change gives 0.44. That supports a large change's direction, and not its size. The other quantities are unchecked. No measured shift was compared for In. No measured shift was compared for Na.", "limits": "There is no silicon channel, gate metal or fixed charge, and the layer was put at the interface by hand. The potentials have no explicit long-range electrostatics. PET-MAD's energies favour large dipoles more than r²SCAN's do, so it probably exaggerates differences between layers. The slab's free faces can set its gap. The melt's height is fixed by an assumed volume for each oxide, which the added thickness mostly repeats.", "note": "This is one small glass. Its step scatters from glass to glass by 0.6 to 1.2 V, depending on the layer, so only the mean of many is a prediction. A state's shares are as the DFT code divides it among the atoms, and another division would give other shares.", "zero_of_the_shifts": "The blank only adds HfO₂ to HfO₂, which should shift nothing, yet its vacuum step lies 0.26 ± 0.05 V from that of the stack with no layer, for an unknown cause. So the zero of these shifts is unsure by about that much, and those from the blank were mostly more negative than the measured ones.", "threshold_shift_of_all_cells_V": {"mean": -0.918, "standard_error": 0.085, "cells": 128, "mean_from_the_stack_with_no_layer": -0.653}, "r2SCAN": {"vacuum_step_hafnia_less_silica_eV": -1.466, "slab_gap_eV": 3.446, "highest_filled_state_shares": {"Si": 0.02, "O": 0.94, "Hf": 0.02, "Na": 0.0, "In": 0.02}, "lowest_empty_state_shares": {"Si": 0.03, "O": 0.53, "Hf": 0.1, "Na": 0.02, "In": 0.32}, "threshold_shift_V": -0.042, "largest_force_left_eV_per_angstrom": 0.065, "dopants": {"In": {"effective_coordination_number": 3.96, "oxygen_bond_angstrom": 2.075, "share_of_its_oxygens_on_Si": 0.73, "share_of_its_oxygens_on_Hf": 0.27}, "Na": {"effective_coordination_number": 4.67, "oxygen_bond_angstrom": 2.426, "share_of_its_oxygens_on_Si": 0.82, "share_of_its_oxygens_on_Hf": 0.18}}, "Si_O_Si_bridges": 40, "oxygens_on_one_Si": 17, "O_O_bonds": 0}, "structure_from_the_learned_potentials": {"cell_angstrom": [10.5, 10.5, 29.0], "elements": "Si O O O O O O Si O Si O O Si O Si Si O O O O O O O Si O Si Si Si O Si O O Si O Si O O O Si Si O O O O O O Si Si O O O O O O Si Si O O O O O Si Si O O O O Si O Si O Si O Hf Hf O Hf Hf Hf O O Hf Hf O O Hf Hf O Hf O O O O O O O Hf O Hf Hf O O O Hf O O O O O O Hf O O Hf O O O Hf O O O Hf O O O Hf O Hf O O O O O O O Hf Hf O Hf Hf O O O O O O O O Na In O In O O Na Na Na O In In", "tags": "0001010101010001011001101010100111000001011010011110001100101100101111101222212122212212112121222111122122112211111112222221122111212121122121111111111111111111", "positions_angstrom": [[4.192, 7.309, 6.573], [10.113, 2.678, 7.249], [5.676, 0.878, 5.451], [0.109, 2.435, 10.77], [7.445, 2.252, 6.957], [6.236, 5.97, 13.705], [2.158, 2.069, 6.728], [4.893, 9.368, 11.841], [2.629, 6.923, 6.346], [4.722, 1.599, 14.828], [1.363, 6.406, 8.674], [2.047, 7.467, 10.871], [7.486, 5.762, 8.908], [6.693, 7.176, 8.794], [5.198, 10.013, 6.27], [9.774, 9.889, 9.785], [8.448, 8.192, 6.707], [7.786, 5.166, 10.391], [1.97, 4.49, 11.908], [10.499, 6.681, 6.306], [5.989, 3.708, 5.583], [4.689, 3.067, 11.401], [0.018, 8.453, 9.688], [3.377, 1.341, 7.523], [2.973, 7.704, 15.487], [1.363, 6.176, 7.046], [0.1, 1.478, 15.083], [5.959, 2.256, 6.333], [8.099, 2.373, 11.799], [1.162, 3.162, 7.409], [6.44, 9.789, 7.291], [9.616, 4.417, 17.824], [0.725, 7.048, 10.029], [0.52, 0.405, 9.32], [8.837, 1.728, 7.554], [5.156, 6.067, 6.214], [8.263, 9.516, 9.11], [6.666, 4.734, 7.953], [5.213, 7.354, 9.411], [2.629, 7.664, 12.398], [4.788, 8.552, 5.667], [4.353, 2.59, 16.078], [4.878, 5.953, 10.084], [4.737, 2.256, 7.433], [9.304, 0.094, 11.174], [1.644, 3.34, 8.965], [6.424, 5.077, 6.359], [6.91, 7.418, 13.349], [9.172, 4.796, 12.781], [0.69, 2.194, 16.432], [0.27, 2.589, 13.884], [8.926, 6.031, 8.224], [8.643, 1.626, 9.161], [3.774, 10.405, 6.939], [3.89, 1.764, 11.956], [8.755, 5.814, 11.587], [4.245, 7.67, 8.171], [7.83, 5.786, 5.859], [5.016, 8.672, 10.358], [1.404, 4.589, 6.723], [3.714, 6.582, 12.775], [1.569, 7.068, 14.928], [8.938, 6.659, 6.714], [8.978, 0.225, 6.942], [0.903, 0.114, 14.839], [2.813, 1.052, 9.021], [10.187, 6.16, 10.875], [1.492, 1.83, 9.924], [2.41, 1.632, 11.308], [9.174, 1.704, 10.811], [8.008, 7.136, 12.138], [8.029, 9.513, 7.499], [1.008, 1.419, 19.314], [9.508, 1.48, 23.122], [4.261, 9.313, 22.021], [0.762, 7.874, 23.546], [6.009, 1.478, 23.123], [0.609, 3.046, 18.157], [9.508, 6.729, 23.121], [6.253, 1.715, 14.368], [2.51, 8.197, 21.729], [7.758, 9.316, 22.024], [2.51, 6.726, 23.118], [7.598, 6.994, 19.832], [0.756, 5.434, 23.488], [0.76, 4.063, 22.02], [9.504, 5.684, 19.397], [7.754, 5.436, 23.495], [2.511, 10.486, 19.37], [4.374, 4.215, 19.892], [7.76, 2.628, 23.548], [9.421, 9.596, 17.875], [6.01, 2.949, 21.733], [6.359, 1.976, 18.378], [7.761, 7.878, 23.549], [4.259, 7.875, 23.547], [7.758, 4.066, 22.022], [4.461, 0.062, 15.332], [7.724, 8.314, 18.32], [9.657, 0.338, 19.435], [6.182, 9.558, 17.826], [2.51, 2.946, 21.728], [4.257, 2.625, 23.547], [4.445, 3.048, 17.968], [7.755, 0.187, 23.497], [9.498, 0.227, 21.537], [5.945, 4.425, 17.755], [2.194, 9.523, 17.622], [0.762, 2.625, 23.546], [2.505, 0.222, 21.536], [2.612, 5.46, 19.438], [6.527, 6.86, 17.474], [0.707, 9.422, 19.864], [5.814, 0.253, 19.312], [8.978, 1.298, 15.136], [3.697, 1.897, 13.577], [4.158, 6.642, 19.049], [0.76, 9.313, 22.02], [9.508, 8.201, 21.733], [6.005, 0.226, 21.537], [0.756, 0.184, 23.49], [4.259, 4.064, 22.02], [2.506, 5.472, 21.535], [7.756, 9.858, 19.872], [9.305, 7.077, 17.961], [6.01, 6.726, 23.122], [6.004, 5.475, 21.535], [5.962, 5.761, 19.317], [1.089, 6.716, 18.983], [9.14, 2.001, 18.504], [4.26, 0.184, 23.492], [3.948, 1.325, 18.894], [6.01, 8.2, 21.733], [4.243, 9.521, 19.926], [9.497, 5.476, 21.536], [7.782, 3.357, 17.761], [0.65, 4.372, 13.23], [9.509, 2.951, 21.733], [2.51, 1.477, 23.12], [0.5, 8.258, 17.801], [4.259, 5.433, 23.491], [2.522, 3.956, 18.038], [0.674, 4.34, 19.925], [7.788, 4.391, 19.67], [7.761, 3.966, 15.758], [7.543, 7.842, 14.796], [1.364, 7.711, 13.415], [4.917, 0.48, 11.658], [4.464, 8.07, 17.258], [8.01, 2.695, 13.908], [1.303, 5.48, 14.751], [6.999, 5.918, 15.646], [6.017, 8.708, 12.808], [0.485, 7.725, 15.938], [2.673, 9.337, 9.328], [6.498, 2.912, 10.135], [7.18, 10.16, 15.112], [3.371, 9.124, 12.396], [3.934, 4.954, 11.602], [2.604, 9.786, 15.442]]}, "structure_after_r2SCAN": {"cell_angstrom": [10.5, 10.5, 29.0], "elements": "Si O O O O O O Si O Si O O Si O Si Si O O O O O O O Si O Si Si Si O Si O O Si O Si O O O Si Si O O O O O O Si Si O O O O O O Si Si O O O O O Si Si O O O O Si O Si O Si O Hf Hf O Hf Hf Hf O O Hf Hf O O Hf Hf O Hf O O O O O O O Hf O Hf Hf O O O Hf O O O O O O Hf O O Hf O O O Hf O O O Hf O O O Hf O Hf O O O O O O O Hf Hf O Hf Hf O O O O O O O O Na In O In O O Na Na Na O In In", "tags": "0001010101010001011001101010100111000001011010011110001100101100101111101222212122212212112121222111122122112211111112222221122111212121122121111111111111111111", "positions_angstrom": [[4.192, 7.309, 6.573], [10.113, 2.678, 7.249], [5.676, 0.878, 5.451], [0.082, 2.467, 10.748], [7.445, 2.252, 6.957], [6.24, 5.948, 13.464], [2.158, 2.069, 6.728], [4.878, 9.353, 11.834], [2.629, 6.923, 6.346], [4.661, 1.504, 14.652], [1.363, 6.406, 8.674], [2.106, 7.527, 10.765], [7.486, 5.762, 8.908], [6.693, 7.176, 8.794], [5.198, 10.013, 6.27], [9.77, 9.886, 9.79], [8.448, 8.192, 6.707], [7.8, 5.17, 10.38], [2.007, 4.478, 11.663], [10.499, 6.681, 6.306], [5.989, 3.708, 5.583], [4.678, 3.01, 11.256], [-0.008, 8.442, 9.697], [3.377, 1.341, 7.523], [2.917, 7.563, 15.249], [1.363, 6.176, 7.046], [0.058, 1.336, 14.767], [5.959, 2.256, 6.333], [8.03, 2.38, 11.688], [1.162, 3.162, 7.409], [6.44, 9.789, 7.291], [9.473, 4.341, 17.488], [0.742, 7.056, 10.019], [0.505, 0.409, 9.303], [8.837, 1.728, 7.554], [5.156, 6.067, 6.214], [8.263, 9.516, 9.11], [6.666, 4.734, 7.953], [5.213, 7.354, 9.411], [2.65, 7.617, 12.302], [4.788, 8.552, 5.667], [4.294, 2.554, 15.832], [4.918, 5.92, 10.024], [4.737, 2.256, 7.433], [9.315, 0.109, 11.173], [1.644, 3.34, 8.965], [6.424, 5.077, 6.359], [6.938, 7.412, 13.237], [9.14, 4.765, 12.722], [0.64, 1.992, 16.153], [0.31, 2.475, 13.628], [8.926, 6.031, 8.224], [8.643, 1.626, 9.161], [3.774, 10.405, 6.939], [3.86, 1.737, 11.833], [8.773, 5.819, 11.554], [4.245, 7.67, 8.171], [7.83, 5.786, 5.859], [4.968, 8.642, 10.368], [1.404, 4.589, 6.723], [3.742, 6.542, 12.661], [1.537, 6.877, 14.699], [8.938, 6.659, 6.714], [8.978, 0.225, 6.942], [0.796, -0.061, 14.488], [2.813, 1.052, 9.021], [10.243, 6.134, 10.888], [1.466, 1.832, 9.895], [2.352, 1.592, 11.273], [9.16, 1.707, 10.779], [8.078, 7.188, 12.062], [8.029, 9.513, 7.499], [0.845, 1.345, 18.979], [9.343, 1.416, 22.756], [4.095, 9.249, 21.654], [0.596, 7.81, 23.179], [5.844, 1.414, 22.756], [0.467, 2.96, 17.805], [9.343, 6.665, 22.754], [6.195, 1.587, 14.203], [2.345, 8.132, 21.362], [7.593, 9.252, 21.658], [2.344, 6.662, 22.752], [7.447, 6.951, 19.488], [0.591, 5.369, 23.121], [0.594, 3.998, 21.653], [9.366, 5.628, 19.037], [7.589, 5.372, 23.128], [2.35, 10.413, 18.992], [4.198, 4.166, 19.549], [7.595, 2.564, 23.182], [9.277, 9.533, 17.508], [5.844, 2.884, 21.366], [6.19, 1.954, 18.15], [7.595, 7.813, 23.182], [4.093, 7.81, 23.18], [7.592, 4.002, 21.656], [4.349, -0.02, 15.146], [7.571, 8.26, 17.957], [9.504, 0.261, 19.073], [6.066, 9.554, 17.447], [2.344, 2.882, 21.361], [4.092, 2.561, 23.18], [4.289, 3.01, 17.696], [7.589, 0.122, 23.13], [9.332, 0.162, 21.171], [5.797, 4.398, 17.429], [2.033, 9.43, 17.266], [0.596, 2.56, 23.18], [2.339, 0.158, 21.17], [2.431, 5.407, 19.085], [6.301, 6.833, 17.195], [0.544, 9.347, 19.504], [5.649, 0.184, 18.957], [8.937, 1.205, 14.828], [3.643, 1.877, 13.434], [3.975, 6.593, 18.746], [0.594, 9.248, 21.654], [9.343, 8.136, 21.366], [5.839, 0.161, 21.17], [0.591, 0.119, 23.123], [4.094, 3.999, 21.653], [2.34, 5.408, 21.169], [7.6, 9.78, 19.513], [9.128, 7.003, 17.596], [5.844, 6.662, 22.755], [5.838, 5.411, 21.168], [5.792, 5.736, 18.99], [0.876, 6.653, 18.703], [8.989, 1.923, 18.157], [4.094, 0.119, 23.126], [3.781, 1.244, 18.523], [5.845, 8.135, 21.367], [4.08, 9.449, 19.557], [9.332, 5.412, 21.169], [7.624, 3.283, 17.501], [0.646, 4.242, 12.933], [9.344, 2.886, 21.366], [2.344, 1.412, 22.753], [0.342, 8.181, 17.471], [4.093, 5.368, 23.125], [2.358, 3.903, 17.694], [0.519, 4.258, 19.573], [7.627, 4.332, 19.343], [7.617, 3.884, 15.512], [7.514, 7.753, 14.723], [1.317, 7.586, 13.22], [4.871, 0.444, 11.572], [4.313, 8.073, 16.983], [7.904, 2.658, 13.751], [1.328, 5.291, 14.486], [6.832, 5.816, 15.45], [6.055, 8.735, 12.762], [0.412, 7.486, 15.678], [2.651, 9.329, 9.225], [6.48, 2.866, 9.976], [7.168, 10.091, 14.871], [3.378, 9.086, 12.469], [3.972, 4.908, 11.502], [2.52, 9.639, 15.05]]}, "run_times": ["melt and quench of 2 cells with the learned potential PET-MAD, 64 runs (160 atoms): 1,886 to 6,805 s each on 4 vCPUs (AMD EPYC, Intel Xeon).", "r²SCAN relaxation, 128 runs (160 atoms): 115 to 591 s each on 16 vCPUs (AMD EPYC, Intel Xeon).", "HSE06 single point, 4 runs (160 atoms): 429 to 851 s each on 16 vCPUs (AMD EPYC, Intel Xeon)."]}